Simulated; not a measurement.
{"formula": "TiNb3Mn4", "space_group": "P4/mmm", "property": "relaxed structure and formation energy", "method": {"name": "r²SCAN", "program": "dft", "known_error": "On alloys and other crystals with few anions or none in our tests, it missed measured formation enthalpies by 0.05 eV per atom and volumes by 1.5% on average. Its competing phases and elements may have used any of our builds. Put on one zero, their energies agreed within 0.13 meV per atom in nine of ten, but about one magnetic run in fifty ended in another state."}, "notes": ["A learned potential took the relaxation's first steps, and DFT finished it. No distortion of lower symmetry was looked for, except any that an order of spins or orbitals brings, so the crystal may be unstable against one.", "In our tests the cohesive energies of 22 transition metals missed by 0.4 eV per atom on average, and a compound carries its elements' errors in proportion.", "The states at the Fermi level are averaged over about 0.1 eV.", "A label such as Nb1 counts that element's sites, in the structure's order.", "The formation energy is relative to ω-Ti (lower in r²SCAN than its usual form), bcc Nb and antiferromagnetic δ-Mn (lower in r²SCAN than its usual form).", "Our list of phases has no other structure of this formula, so none was compared."], "structure": {"cell": {"a": 3.033, "c": 12.101}, "sites": [["Ti", "1a", 0, 0, 0], ["Nb", "1b", 0, 0, 0.5], ["Nb", "2g", 0, 0, 0.2455], ["Mn", "2h", 0.5, 0.5, 0.1243], ["Mn", "2h", 0.5, 0.5, 0.3748]], "relaxed_in": "r²SCAN", "before_relaxation": {"source": "a calculated one from the Alexandria database", "space_group": "P4/mmm", "cell": {"a": 3.05, "c": 12.169}, "sites": [["Ti", "1a", 0, 0, 0], ["Nb", "1b", 0, 0, 0.5], ["Nb", "2g", 0, 0, 0.2455], ["Mn", "2h", 0.5, 0.5, 0.1228], ["Mn", "2h", 0.5, 0.5, 0.3743]]}}, "values": {"formation_energy_eV_per_atom": -0.014, "energy_above_hull_meV_per_atom": 57, "cohesive_energy_eV_per_atom": 4.63, "band_gap_eV": 0.0, "states_at_fermi_level_per_eV_per_atom": 0.47, "unenhanced_sommerfeld_coefficient_mJ_per_K2_per_mol_of_atoms": 1.12, "density_g_per_cm3": 8.15, "volume_Å3_per_atom": 13.91, "magnetic_order": "none", "list_of_orders": [{"order": "Mn opposed to Ti (spins opposed in all of the Mn1–Ti pairs at 2.62 Å) (0.2 μB on Ti and 0.2 μB on Mn)", "energy_meV_per_magnetic_atom": -1.0}, {"order": "no moments", "energy_meV_per_magnetic_atom": 0}], "dimensions_of_bonding": 3, "is_polar": false, "nearest_neighbours_Å": {"Nb–Mn": 2.6, "Ti–Mn": 2.62}, "neighbours": {"Ti": "8 Mn at 2.62 Å, 2 Nb at 2.97 Å and 4 Ti at 3.03 Å", "Nb1": "8 Mn at 2.63 Å and 6 Nb (4 at 3.03 and 2 at 3.08 Å)", "Nb2": "8 Mn (4 at 2.60 and 4 at 2.65 Å), 1 Ti at 2.97 Å and 5 Nb (4 at 3.03 and 1 at 3.08 Å)", "Mn1": "4 Nb at 2.60 Å, 4 Ti at 2.62 Å and 6 Mn (1 at 3.01 and 5 at 3.03 Å)", "Mn2": "8 Nb (4 at 2.63 and 4 at 2.65 Å) and 6 Mn at 3.03 Å"}, "lowest_mixture_of_other_formulas": [{"formula": "NbMn2", "space_group": "P6_3/mmc", "share_of_atoms": 0.375, "formation_energy_eV_per_atom": -0.055, "structure_is_from": "the Materials Project"}, {"formula": "TiMn2", "space_group": "P6_3/mmc", "share_of_atoms": 0.375, "formation_energy_eV_per_atom": -0.134, "structure_is_from": "the Materials Project"}, {"formula": "Nb", "share_of_atoms": 0.25}], "energy_above_that_mixture_meV_per_atom": 57}, "notes_on_the_results": {"notes": ["The hull is built from a list of measured and predicted phases of these elements, in the same method. Most of those were relaxed by a learned potential and then loosely by DFT, which in a few left the potential's cell as it was. Where a further search of such a phase's structure and magnetic order ended lower and lowers the hull, that result counts.", "The relaxed crystal is itself among the listed phases, one from Alexandria.", "This is the lowest state found from 32 collinear starts. The list's distances and energies, per magnetic atom, are from rougher runs with fewer k-points, on the structure relaxed from parallel spins. With the two compared states relaxed and with the full k-points, the lowest of them loses its moments. The atoms that count as magnetic here are all of the Ti and half of the Mn."]}, "run_times": {"relaxation_and_ground_state": ["The learned potential PET-OMat, first guess at the structure, which DFT may not use (8 atoms): 14 s on 4 vCPUs (AMD EPYC).", "r²SCAN single point, 12 runs (8 atoms): from 8 s (256 k-points, light settings) to 30 s (256 k-points, spin-polarised, light settings) on 4 vCPUs, summing to 3.3 min.", "r²SCAN relaxation (8 atoms, 324 k-points, 6 steps): 17 s on 4 vCPUs (AMD EPYC).", "r²SCAN relaxation, 5 runs (8 atoms): from 8 s (768 k-points, 5 steps) to 11 s (324 k-points, spin-polarised, 2 steps) on 16 vCPUs (AMD EPYC), summing to 46 s.", "r²SCAN single point, 30 runs (spin-polarised, light settings): from 41 s (8 atoms, 256 k-points) to 6.7 min (16 atoms, 128 k-points) on 4 vCPUs, summing to 77 min.", "r²SCAN single point (32 atoms, 64 k-points, spin-polarised, light settings): 85 s on 16 vCPUs (AMD EPYC).", "r²SCAN single point with band energies (8 atoms, 392 k-points, bands at 196 k-points): 23 s on 4 vCPUs (AMD EPYC).", "Together these used 6.0 vCPU-hours."]}}